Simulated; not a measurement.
{"formula": "Pr5Ni6In11", "space_group": "Cmmm", "property": "surface energy and work function", "of": {"face": "(1 0 0)", "termination": "3 In, with In at 0.45 Å beneath it as cut"}, "method": {"name": "r²SCAN on a slab", "program": "our DFT code", "known_error": "In our r²SCAN tests, work functions were 0.2 eV too low on average and up to 0.7 (37 faces of 16 crystals), and five elements' mean surface energies within 21% of measurement; compounds' are untested."}, "notes": ["The surface stress is rough: in our test on one face of a metal, it went from 0.8 to 1.9 N/m with the mesh and the thickness.", "The cut breaks 18.6 Pr–In (3.35 to 3.54 Å) and 15.5 In–In (3.07 to 3.27 Å) bonds per nm², for the two new faces together.", "The slab is bare and stoichiometric. A learned potential (PET-OMat) chose its cut and starting positions, from which r²SCAN relaxed it. A reconstruction may have been missed, and no other thickness was tried.", "The remaining notes are on the crystal's structure and ground state.", "Pr is calculated as trivalent, with its 4f electrons held in the core, so their moment and levels are left out. Its PAW file is pslibrary's, regenerated with an added f projector that was set by agreement with VASP."], "structure": {"cell": {"a": 14.638, "b": 14.64, "c": 4.417}, "sites": [["Pr", "2a", 0, 0, 0], ["Pr", "8q", 0.1378, 0.3273, 0.5], ["Ni", "4i", 0, 0.4084, 0], ["Ni", "8q", 0.083, 0.1384, 0.5], ["In", "2c", 0.5, 0, 0.5], ["In", "4g", 0.339, 0, 0], ["In", "4h", 0.1931, 0, 0.5], ["In", "4i", 0, 0.2259, 0], ["In", "8p", 0.1906, 0.1555, 0]], "relaxed_in": "r²SCAN", "starting_structure": "a calculated one from the Materials Project", "slab": {"atoms": 44, "thickness_A": 14.6, "surface_cell": {"a": 4.42, "b": 14.64, "gamma": 90.0}}}, "values": {"surface_energy_J_per_m2": 0.93, "work_function_eV": 4.1, "tensile_surface_stress_averaged_over_directions_N_per_m": 1.4, "outer_atoms_move_out_from_slab_middle_A": {"In": {"least": -0.23, "greatest": 0.03}}}, "ground_state": {"method": "r²SCAN", "program": "our DFT code", "energy_above_hull_meV_per_atom": 0, "magnetic_order_without_4f_moments": "none"}, "run_times": {"this_property": ["The learned potential PET-OMat, first guess at the structure, which DFT may not use (22 atoms): 9 s on 4 vCPUs (AMD EPYC).", "The learned potential PET-OMat, screening and relaxations of candidate slabs, 3 runs (at most 112 atoms): from 46 s (1 face) to 2.4 min (13 faces) on 16 vCPUs, summing to 4.5 min.", "Our DFT code, r²SCAN relaxation in a fixed cell, 6 runs (cell with vacuum): from 53 s to 3.4 min (both of those: 44 atoms, 27 k-points, 6 steps) on 16 vCPUs (Intel Xeon), summing to 9.4 min.", "Our DFT code, r²SCAN single point, 10 runs: from 47 s (22 atoms, 78 k-points, cell with vacuum) to 3.1 min (44 atoms, 52 k-points, cell with vacuum) on 16 vCPUs (Intel Xeon), summing to 18 min.", "Together these used 8.4 vCPU-hours.", "These runs were for 6 cuts of its faces together."]}}